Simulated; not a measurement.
{"formula": "As2Se3", "space_group": "C2/m", "property": "Seebeck coefficient against doping and temperature", "of": {"carriers": "holes"}, "method": {"name": "Boltzmann equation at a constant relaxation time, on HSE06's bands with spin–orbit coupling, as our own script fitted them to its levels and r²SCAN's", "program": "The DFT code and BoltzTraP2 26.3.1", "known_error": "In our tests on 16 doped crystals with gaps under 1 eV in r²SCAN, it missed 66 measured coefficients by 20 μV/K in the median, and nine in ten by under 70. Our checks add no k-points between the lines that a note describes, so a value can occasionally be off by several times what they show, above all where many bands cross near an edge, as in a supercell."}, "notes": ["Each mass is that of one parabolic band with as many holes and the same conductivity or Seebeck coefficient. Those are of the holes alone, and count the undoped crystal's own among them.", "The values without an axis are for grains of all orientations side by side. In so low a symmetry the axes are the conductivity's principal ones, which are found anew at each doping and temperature.", "While one sign of carrier conducts, the coefficient depends on how the relaxation time changes with energy, and not on its length. The second set of values has scattering in proportion to the density of states, which in doped crystals missed measurements by more, nearly always falling short, and sometimes had the wrong sign.", "The highest power factor is sought among the dopings of 10¹⁷ to 10²¹ per cm³ that give the coefficient the carriers' own sign, and leave the Fermi level within 0.5 eV of the gap.", "Doping only moves the Fermi level in the static crystal's bands, which is crude at 10²¹ per cm³. Phonon drag and polarons are left out, and whether the crystal can be so doped or so heated isn't calculated.", "The remaining notes are on the crystal's structure and ground state.", "The measured crystal that matches it was made under high pressure, and may be only metastable at normal pressure.", "A real form can lie above another if it is made at high pressure or temperature. DFT can also misrank two forms, as r²SCAN puts rutile above anatase, and hcp Co above bcc."], "caution": "Some of these results are doubtful; see the notes after them.", "values": {"net_doping_per_cm3": [1e+18, 1e+19, 1e+20, 1e+21], "seebeck_coefficient_microvolt_per_K": {"300 K": [609, 412, 223, 66], "600 K": [690, 492, 295, 107], "900 K": [425, 526, 332, 138]}, "seebeck_coefficient_with_scattering_by_density_of_states_microvolt_per_K": {"300 K": [534, 338, 158, 52], "600 K": [642, 446, 253, 92], "900 K": [-268, 465, 302, 119]}, "seebeck_coefficient_by_axis_microvolt_per_K": {"best conducting": {"300 K": [623, 425, 235, 73], "600 K": [701, 503, 305, 114], "900 K": [372, 532, 340, 144]}, "second": {"300 K": [597, 400, 211, 52], "600 K": [674, 476, 279, 91], "900 K": [441, 510, 315, 122]}, "third": {"300 K": [null, null, 218, 74], "600 K": [695, 497, 301, 118], "900 K": [622, 539, 343, 152]}}, "conductivity_over_relaxation_time_1e18_per_ohm_m_s": {"300 K": [0.046, 0.46, 4.4, 34], "600 K": [0.036, 0.36, 3.6, 29], "900 K": [0.041, 0.3, 3.0, 26]}, "conductivity_over_relaxation_time_by_axis_1e18_per_ohm_m_s": {"best conducting": {"300 K": [0.062, 0.62, 6.2, 54], "600 K": [0.054, 0.54, 5.4, 47], "900 K": [0.066, 0.48, 4.7, 42]}, "second": {"300 K": [0.057, 0.57, 5.3, 34], "600 K": [0.04, 0.4, 3.9, 29], "900 K": [0.041, 0.31, 3.0, 24]}, "third": {"300 K": [null, null, 1.8, 13], "600 K": [0.015, 0.15, 1.4, 12], "900 K": [0.015, 0.13, 1.3, 11]}}, "undoped_seebeck_coefficient_microvolt_per_K": {"600 K": -524, "900 K": -350}, "undoped_seebeck_coefficient_with_scattering_by_density_of_states_microvolt_per_K": {"600 K": -852, "900 K": -562}, "undoped_seebeck_coefficient_by_axis_microvolt_per_K": {"best conducting": {"600 K": -603, "900 K": -409}, "second": {"600 K": -495, "900 K": -306}, "third": {"600 K": null, "900 K": null}}, "undoped_conductivity_over_relaxation_time_1e18_per_ohm_m_s": {"600 K": 0.00089, "900 K": 0.039}, "undoped_conductivity_over_relaxation_time_by_axis_1e18_per_ohm_m_s": {"best conducting": {"600 K": 0.0016, "900 K": 0.073}, "second": {"600 K": 0.00094, "900 K": 0.037}, "third": {"600 K": null, "900 K": null}}, "undoped_carriers_of_each_sign_per_cm3": {"600 K": 5000000000000000.0, "900 K": 2.8e+17}, "fermi_level_below_the_valence_band_top_eV": {"300 K": [-0.11, -0.05, 0.01, 0.12], "600 K": [-0.29, -0.18, -0.05, 0.11], "900 K": [-0.49, -0.31, -0.13, 0.08]}, "conductivity_mass_in_electron_masses": {"300 K": [0.61, 0.61, 0.64, 0.83], "600 K": [0.77, 0.77, 0.79, 0.96], "900 K": [0.93, 0.93, 0.94, 1.1]}, "seebeck_mass_in_electron_masses": {"300 K": [2.5, 2.5, 2.5, 2.2], "600 K": [2.3, 2.3, 2.3, 2.0], "900 K": [2.1, 2.1, 2.0, 1.8]}, "highest_power_factor_over_relaxation_time_1e10_W_per_m_K2_s": {"300 K": 25, "600 K": 43, "900 K": 53}, "doping_at_that_power_factor_per_cm3": {"300 K": 3e+20, "600 K": 4e+20, "900 K": 6e+20}, "seebeck_coefficient_at_that_power_factor_microvolt_per_K": {"300 K": 153, "600 K": 178, "900 K": 186}, "gap_of_these_bands_eV": 1.03}, "structure": {"cell": {"a": 13.679, "b": 3.734, "c": 9.503, "beta": 94.74}, "sites": [["As", "4i", 0.1154, 0, 0.4328], ["As", "4i", 0.2955, 0, 0.8623], ["Se", "4i", 0.1309, 0, 0.9661], ["Se", "4i", 0.2728, 0, 0.3346], ["Se", "4i", 0.4665, 0, 0.7111]], "relaxed_in": "r²SCAN+rVV10", "starting_structure": "a measured one from the Crystallography Open Database"}, "ground_state": {"method": "r²SCAN+rVV10", "program": "dft", "energy_above_hull_meV_per_atom": 14, "magnetic_order": "none"}, "notes_on_the_results": {"notes": ["The bands are r²SCAN's, corrected by a fit to HSE06's own levels at 51 k-points. Near the edges the fit misses a point that is left out of it by about 15 meV, on average.", "The bands have a gap of 1.03 eV, against a gap of 0.76 eV in r²SCAN with spin–orbit coupling.", "Within 0.3 eV of their top, the valence bands have maxima at a point near k = (0.09, 0, 0.27) (2 valleys), at a point near k = (0, 0.13, 0) (2 valleys), at a point near k = (0.99, 0.18, 0) (2 valleys, 0.02 eV lower), at a point near k = (0, 0.24, 0.5) (2 valleys, 0.07 eV lower) and further off at other points. Here k is in the reciprocal axes of the conventional cell. Valleys with a barrier of under 15 meV between them count as one. Where two bands cross, the interpolation can make the crossing look like a valley.", "The sums count the calculated bands' states within 1.2 eV of the band edges, with BoltzTraP2's limit on the Fermi function's argument (fd._FD_XMAX) set to 60. For the second set, our script finds the mean squared velocity at each energy in bins of 0.005 meV, on up to eight randomly shifted k-meshes.", "BoltzTraP2 interpolated the bands from 3,459 k-points that symmetry leaves distinct, and misses further points near the edges by about 1 meV. The crystal's lattice planes lie up to 9.5 Å apart, so each k-point near a band edge was put on a line of 16 across the zone, at right angles to those planes. As a check, the sums were repeated with lines of half as many, and with a Fourier series that is smoother from one line to the next, each time with other random shifts. That changes the given tables of Seebeck coefficients and conductivities by 5% or less, with a coefficient's size taken as at least 86 μV/K and at most 500. Any that it changes by over 5%, or doesn't give, is null, as is an axis's coefficient wherever its conductivity is. So is any mass or power factor that rests on one, or itself changes by over 10%, or whose best doping isn't settled.", "The undoped crystal's own electrons and holes change the coefficient by 10 μV/K or more up to 10¹⁸ per cm³ at 900 K, and the second set's often at heavier doping and lower temperature too. Those values hang on the gap, and on giving electrons and holes the same relaxation time.", "The undoped values hang on the gap, and the coefficient above all on the assumption that electrons and holes have the same relaxation time. At 600 K they hold only for a perfect crystal, since a real one's defects can outnumber so few carriers. At 300 K so few carriers cross the gap that they aren't given.", "The remaining notes are on the crystal's structure and ground state.", "The crystal lies 14 meV per atom above another structure of this formula, a measured one (COD 9011471) in space group P2_1/c, whose strongest bonds, judged by their lengths, form layers.", "At its size, the gap in r²SCAN+rVV10 is typically 20 to 40% too narrow, by our tests, and can be under half the real one."]}, "run_times": {"this_property": ["r²SCAN single point, 2 runs (10 atoms): 6 s (40 k-points) and 14 s (160 k-points) on 4 vCPUs (AMD EPYC).", "r²SCAN single point with band energies, 2 runs (10 atoms, 108 k-points): 7 s (bands at 67 k-points) and 11 s (bands at 157 k-points) on 16 vCPUs (AMD EPYC).", "r²SCAN single point with band energies, 4 runs (10 atoms, 108 k-points): from 9 s (bands at 10 k-points) to 18 s (bands at 55 k-points) on 4 vCPUs (AMD EPYC), summing to 53 s.", "r²SCAN+SOC single point with band energies, 41 runs (10 atoms, 96 k-points): from 16 s (bands at 9 k-points) to 3.0 min (bands at 96 k-points) on 16 vCPUs, summing to 50 min.", "Gaussian-process model of a hybrid's correction to the bands, 4 runs: 2 to 3 s each on 4 vCPUs (Intel Xeon), summing to 11 s.", "HSE06+SOC single point with band energies, 4 runs (10 atoms, 25 k-points, light settings): from 84 s (bands at 12 k-points) to 2.2 min (bands at 9 k-points) on 32 vCPUs, summing to 7.2 min.", "BoltzTraP2, band interpolation and Boltzmann transport, 2 runs (10 atoms, 9 bands): 1.8 min (2,288 irreducible k-points) and 3.5 min (3,459 irreducible k-points) on 16 vCPUs.", "BoltzTraP2, band interpolation and Boltzmann transport (10 atoms, 9 bands, 3,459 irreducible k-points): 96 s on 4 vCPUs (AMD EPYC).", "BoltzTraP2, band interpolation and search for valleys (10 atoms, 9 bands, 675 irreducible k-points): 23 s on 4 vCPUs (AMD EPYC).", "Together these used 19 vCPU-hours."]}}